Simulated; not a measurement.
{"material": "amorphous Nb₀.₅Sc₀.₅O₁.₂₂N₀.₅₂ on GaN", "family": "amorphous insulators on GaN and silicon carbide", "design": {"channel": "GaN", "host": "Sc", "guest": "Nb", "share": 0.5, "nitrogen": 0.3}, "what": "one cell of amorphous Nb₀.₅Sc₀.₅O₁.₂₂N₀.₅₂", "formula": "Nb19Sc19N20O46", "method": "Quenched from the melt with the learned potential PET-MAD, which also gave the vibrations, and relaxed with its cell in r²SCAN (our DFT code). The gap with vibrations is from one snapshot, so its difference from the gap at rest is noisy. A gap is at Γ. It passes over one filled level for every 20 anions, and up to as many empty ones that are spread over fewer than ten atoms. The optical permittivity is from r²SCAN in VASP.", "check_against_measurements": {"summary": "Barriers for holes were compared with 18 photoemission values from three groups, mostly of simple oxides on GaN. A change of insulator within one group's values was 0.63 eV off, against 1.03 eV for predicting no change, but among the metal oxides alone it was hardly better than predicting no change. Barriers for electrons failed the same check (1.6 eV off, no better than no change), and oxynitrides, the interface's own dipole and the other properties are unchecked.", "properties": {"barrier for holes": {"bar": "missed, with an error in a change of 0.63 eV, where 0.5 was allowed and predicting no change gives 1.03", "least_change_taken_as_resolved": "0.65 eV"}}, "failed": {"barrier for electrons": "an error in a change of 1.63 eV, against a bar of 0.50 and 1.60 for predicting no change"}}, "caveats": ["The hybrid's gaps of these glasses can miss those of real films by about 2 eV either way. Silica's is 9.9 eV against a measured 8.9 (Afanas'ev and Stesmans, 2000), and MgO's barriers on GaN are 2.3 eV for holes and 0.1 for electrons, against a measured 1.2 and 2.8 (Supardan and colleagues, 2019)."], "caution": "Some of these results are doubtful; see the notes after them.", "quench_ps": 14.4, "partly_crystallised": false, "gap_ev": {"r2scan": 2.944, "hse06": 3.803, "dielectric_dependent_pbe0": 4.004, "dielectric_dependent_pbe0_with_vibrations": 3.683}, "cations": {"Nb": {"anions_around": 5.368, "median_bond_angstrom": 1.981}, "Sc": {"anions_around": 5.789, "median_bond_angstrom": 2.129}}, "largest_force_left_ev_angstrom": 0.015, "structure_from_learned_potential": {"lattice_angstrom": [[11.255, 0.0, 0.0], [0.0, 11.255, 0.0], [0.0, 0.0, 11.255]], "sites_fractional": [["Nb", 0.5884, 0.8929, 0.7487], ["Nb", 0.666, 0.4404, 0.1266], ["O", 0.1517, 0.9145, 0.8877], ["O", 0.9474, 0.4728, 0.4685], ["O", 0.3947, 0.1987, 0.5976], ["O", 0.0942, 0.7289, 0.0545], ["N", 0.5663, 0.8326, 0.5926], ["Sc", 0.1069, 0.389, 0.8907], ["O", 0.9615, 0.8064, 0.2288], ["Sc", 0.1423, 0.4608, 0.2441], ["Nb", 0.6022, 0.1928, 0.6404], ["O", 0.6816, 0.6341, 0.5118], ["Sc", 0.8478, 0.377, 0.3391], ["Sc", 0.8884, 0.9556, 0.1557], ["Nb", 0.3229, 0.5299, 0.7428], ["Nb", 0.29, 0.2757, 0.4795], ["O", 0.3576, 0.4452, 0.6002], ["O", 0.5845, 0.7768, 0.894], ["O", 0.8791, 0.1949, 0.3848], ["N", 0.565, 0.5266, 0.2471], ["O", 0.7713, 0.8196, 0.0971], ["Nb", 0.7337, 0.6772, 0.8769], ["Sc", 0.1154, 0.7312, 0.6087], ["N", 0.9922, 0.2491, 0.9274], ["Sc", 0.9085, 0.8968, 0.8204], ["O", 0.9263, 0.9659, 0.9809], ["N", 0.2175, 0.1235, 0.7901], ["Sc", 0.6307, 0.9098, 0.1321], ["Sc", 0.6205, 0.4354, 0.8559], ["O", 0.0243, 0.3275, 0.2753], ["O", 0.6023, 0.1811, 0.4604], ["N", 0.571, 0.3368, 0.0314], ["O", 0.44, 0.0963, 0.1717], ["O", 0.7713, 0.781, 0.3701], ["Sc", 0.7608, 0.806, 0.5564], ["O", 0.0584, 0.0448, 0.4682], ["Sc", 0.5821, 0.3607, 0.3864], ["Sc", 0.1458, 0.7509, 0.2262], ["O", 0.0236, 0.7748, 0.7536], ["O", 0.5655, 0.7689, 0.2295], ["N", 0.7278, 0.5624, 0.7599], ["N", 0.384, 0.8985, 0.0185], ["Sc", 0.1012, 0.0737, 0.6473], ["Sc", 0.8967, 0.6862, 0.1096], ["O", 0.1691, 0.9095, 0.6117], ["N", 0.2804, 0.3844, 0.8265], ["O", 0.6887, 0.3127, 0.2629], ["Nb", 0.3125, 0.9798, 0.153], ["O", 0.35, 0.9168, 0.4414], ["O", 0.035, 0.5436, 0.8958], ["N", 0.2492, 0.6673, 0.8322], ["O", 0.2251, 0.0695, 0.0419], ["O", 0.7986, 0.5742, 0.278], ["Nb", 0.6568, 0.6587, 0.3465], ["O", 0.7771, 0.9806, 0.5043], ["Nb", 0.0652, 0.4112, 0.5775], ["Sc", 0.9355, 0.6844, 0.3751], ["O", 0.4687, 0.5659, 0.811], ["N", 0.9523, 0.3764, 0.7051], ["N", 0.7531, 0.8432, 0.7491], ["Nb", 0.3418, 0.2321, 0.7686], ["N", 0.991, 0.1264, 0.1465], ["N", 0.5795, 0.0592, 0.7269], ["Nb", 0.1749, 0.9226, 0.4271], ["O", 0.3987, 0.8792, 0.7832], ["O", 0.9094, 0.6929, 0.555], ["O", 0.4048, 0.3752, 0.3929], ["O", 0.632, 0.0526, 0.0127], ["O", 0.2815, 0.5795, 0.2681], ["Nb", 0.7442, 0.0939, 0.3927], ["Sc", 0.0609, 0.0734, 0.9544], ["Nb", 0.3042, 0.9807, 0.8834], ["Sc", 0.0561, 0.15, 0.3211], ["O", 0.3265, 0.7996, 0.2118], ["N", 0.7327, 0.016, 0.248], ["O", 0.3093, 0.6783, 0.5913], ["O", 0.2368, 0.18, 0.3606], ["N", 0.1525, 0.2615, 0.5896], ["N", 0.418, 0.1482, 0.9011], ["O", 0.5407, 0.3155, 0.7387], ["O", 0.1216, 0.3847, 0.0748], ["N", 0.169, 0.9553, 0.2572], ["Nb", 0.0934, 0.6961, 0.8912], ["Nb", 0.4214, 0.7865, 0.5195], ["Nb", 0.8775, 0.248, 0.7826], ["Sc", 0.3332, 0.5396, 0.4505], ["N", 0.1157, 0.7642, 0.4202], ["O", 0.4162, 0.6223, 0.0526], ["O", 0.768, 0.2034, 0.6521], ["O", 0.1859, 0.4268, 0.4275], ["N", 0.6988, 0.5603, 0.0044], ["O", 0.9608, 0.0725, 0.7612], ["Nb", 0.9762, 0.2871, 0.0991], ["Nb", 0.4273, 0.6561, 0.2091], ["N", 0.4665, 0.6711, 0.409], ["O", 0.7234, 0.4072, 0.479], ["Nb", 0.5203, 0.1684, 0.0328], ["O", 0.0331, 0.5941, 0.2403], ["Sc", 0.4125, 0.7282, 0.9107], ["Sc", 0.8028, 0.5256, 0.5903], ["O", 0.8426, 0.3844, 0.1271], ["O", 0.8928, 0.7237, 0.9274], ["O", 0.7568, 0.3136, 0.8658], ["O", 0.1377, 0.5412, 0.6497]]}, "structure_after_r2scan": {"lattice_angstrom": [[11.368, 0.278, -0.196], [0.278, 10.811, 0.153], [-0.196, 0.153, 11.524]], "sites_fractional": [["Nb", 0.5935, 0.8927, 0.7483], ["Nb", 0.6564, 0.4237, 0.1152], ["O", 0.1533, 0.9112, 0.8915], ["O", 0.931, 0.4715, 0.4755], ["O", 0.3969, 0.1856, 0.595], ["O", 0.0955, 0.7315, 0.0602], ["N", 0.5703, 0.8413, 0.5935], ["Sc", 0.1229, 0.3811, 0.9036], ["O", 0.9669, 0.8161, 0.2363], ["Sc", 0.1495, 0.4522, 0.2483], ["Nb", 0.5922, 0.2016, 0.6353], ["O", 0.7101, 0.6371, 0.5311], ["Sc", 0.8457, 0.3862, 0.325], ["Sc", 0.8833, 0.9639, 0.1502], ["Nb", 0.3243, 0.537, 0.7395], ["Nb", 0.2895, 0.2795, 0.4803], ["O", 0.3409, 0.4373, 0.5999], ["O", 0.5913, 0.7688, 0.8882], ["O", 0.8823, 0.2007, 0.385], ["N", 0.5641, 0.5112, 0.2355], ["O", 0.778, 0.8177, 0.1058], ["Nb", 0.7372, 0.6587, 0.8713], ["Sc", 0.1025, 0.7456, 0.611], ["N", 0.9884, 0.2575, 0.9258], ["Sc", 0.8951, 0.8923, 0.8273], ["O", 0.9242, 0.9683, 0.9789], ["N", 0.2029, 0.1292, 0.7942], ["Sc", 0.6357, 0.8993, 0.1541], ["Sc", 0.6142, 0.4173, 0.8524], ["O", 0.0175, 0.3344, 0.2697], ["O", 0.5975, 0.1922, 0.459], ["N", 0.562, 0.3186, 0.0242], ["O", 0.4409, 0.0914, 0.1709], ["O", 0.7602, 0.7776, 0.3739], ["Sc", 0.7675, 0.8165, 0.5529], ["O", 0.0651, 0.0483, 0.4656], ["Sc", 0.5661, 0.3598, 0.3619], ["Sc", 0.1542, 0.7503, 0.2319], ["O", 0.0216, 0.7809, 0.7635], ["O", 0.5687, 0.754, 0.2391], ["N", 0.7263, 0.539, 0.7615], ["N", 0.3829, 0.8956, 0.0198], ["Sc", 0.0955, 0.0781, 0.6453], ["Sc", 0.9106, 0.6871, 0.1149], ["O", 0.1746, 0.9142, 0.6137], ["N", 0.2799, 0.3868, 0.8219], ["O", 0.6903, 0.2916, 0.2617], ["Nb", 0.3116, 0.981, 0.1533], ["O", 0.3584, 0.9209, 0.4469], ["O", 0.0537, 0.5452, 0.8975], ["N", 0.257, 0.6705, 0.8378], ["O", 0.2198, 0.0753, 0.0413], ["O", 0.8075, 0.5791, 0.2761], ["Nb", 0.6669, 0.6361, 0.3665], ["O", 0.7717, 0.9986, 0.5011], ["Nb", 0.062, 0.4185, 0.5812], ["Sc", 0.9379, 0.6934, 0.3746], ["O", 0.4702, 0.5595, 0.8102], ["N", 0.9514, 0.376, 0.6982], ["N", 0.7533, 0.8234, 0.7481], ["Nb", 0.3277, 0.2332, 0.7546], ["N", 0.9889, 0.1284, 0.1437], ["N", 0.6227, 0.0642, 0.7278], ["Nb", 0.1877, 0.9228, 0.4282], ["O", 0.4083, 0.885, 0.7864], ["O", 0.9379, 0.7491, 0.5398], ["O", 0.3938, 0.3836, 0.3961], ["O", 0.6252, 0.0309, 0.0153], ["O", 0.2831, 0.5788, 0.2682], ["Nb", 0.7419, 0.1128, 0.381], ["Sc", 0.0616, 0.0689, 0.9513], ["Nb", 0.3076, 0.9797, 0.8843], ["Sc", 0.0561, 0.1505, 0.3186], ["O", 0.3298, 0.8025, 0.2132], ["N", 0.7355, 0.0199, 0.2485], ["O", 0.3282, 0.6795, 0.6019], ["O", 0.2309, 0.1965, 0.3566], ["N", 0.1594, 0.2622, 0.5911], ["N", 0.4117, 0.1367, 0.8864], ["O", 0.5167, 0.3085, 0.7417], ["O", 0.1285, 0.3739, 0.0818], ["N", 0.1744, 0.965, 0.2629], ["Nb", 0.1056, 0.7051, 0.8983], ["Nb", 0.4357, 0.7807, 0.5219], ["Nb", 0.8782, 0.2481, 0.7879], ["Sc", 0.3124, 0.5546, 0.4563], ["N", 0.1462, 0.7547, 0.4216], ["O", 0.4127, 0.6218, 0.0601], ["O", 0.7387, 0.2855, 0.6412], ["O", 0.1734, 0.4374, 0.4305], ["N", 0.6825, 0.5431, 0.9946], ["O", 0.9463, 0.0785, 0.7547], ["Nb", 0.9755, 0.2925, 0.0961], ["Nb", 0.4333, 0.6454, 0.2145], ["N", 0.4766, 0.6543, 0.4171], ["O", 0.6979, 0.4453, 0.4352], ["Nb", 0.5093, 0.15, 0.0238], ["O", 0.038, 0.5942, 0.2433], ["Sc", 0.4252, 0.72, 0.9144], ["Sc", 0.7838, 0.4704, 0.5983], ["O", 0.8345, 0.3858, 0.1284], ["O", 0.8882, 0.7124, 0.9335], ["O", 0.7491, 0.2816, 0.8709], ["O", 0.1344, 0.5547, 0.6447]]}, "notes_on_the_results": {"known_limit": "Against 12 measured cases on GaN and SiC, ten of this method's conduction edges were within about 0.8 eV, as often high as low. MgO's was about 3 eV too low, and that of an oxide of Al and Ti 1.5 eV too high. So a change in the barrier for electrons between insulators was no better than predicting none. "}, "run_times": ["r²SCAN and HSE06 on the channel's crystal in our DFT code (4 atoms): 11 s on 16 vCPUs (Intel Xeon).", "melt, quench and vibrations of the glass with PET-MAD, 6 runs (104 atoms): 2,026 to 2,110 s each on 4 vCPUs (AMD EPYC).", "r²SCAN relaxation of the glass in our DFT code, 6 runs (104 atoms): 178 to 397 s each on 16 vCPUs (AMD EPYC, Intel Xeon).", "levels of the glass in our DFT code, once with HSE06 and twice with dielectric-dependent PBE0, 6 runs (104 atoms): 234 to 403 s each on 16 vCPUs (AMD EPYC, Intel Xeon).", "melt and quench of the insulator on the channel with PET-MAD, 10 runs (291 atoms): 826 to 1,740 s each on 16 vCPUs (AMD EPYC, Intel Xeon).", "r²SCAN relaxation of the stack in our DFT code, 10 runs (381 atoms): 379 to 736 s each on 16 vCPUs (AMD EPYC, Intel Xeon)."]}